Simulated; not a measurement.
{"formula": "Nb5GaGe2", "space_group": "I4/mcm", "property": "electric field gradients and quadrupole couplings", "method": {"name": "r²SCAN", "program": "dft", "known_error": "In our tests on 74 crystals, 83 quadrupole couplings of various elements lay typically 10% from the measured ones, and within 25% four times in five, though small ones can be far off."}, "notes": ["The gradients are for atoms at rest. Vzz is the tensor's principal value of largest size. A coupling is the size of eQVzz/h, for the isotope's tabulated quadrupole moment Q (Stone, IAEA, INDC(NDS)-0833, 2021). A site's number counts its element's sites in the structure's order."], "caution": "Some of these results are doubtful; see the notes after them.", "values": {"sites": {"Nb1": {"Vzz_1e21_V_per_m2": 2.12, "asymmetry": 0.0, "isotope": "93Nb", "quadrupole_coupling_size_MHz": 16.4, "highest_NQR_line_MHz": 2.74}, "Nb2": {"Vzz_1e21_V_per_m2": -2.83, "asymmetry": 0.56, "isotope": "93Nb", "quadrupole_coupling_size_MHz": 21.9, "highest_NQR_line_MHz": 3.55}, "Ga": {"Vzz_1e21_V_per_m2": 2.09, "asymmetry": 0.0, "Vzz_axis": "along c (towards a neighbouring Nb)", "isotope": "69Ga", "quadrupole_coupling_size_MHz": 8.66, "highest_NQR_line_MHz": 4.33}, "Ge": {"Vzz_1e21_V_per_m2": 7.91, "asymmetry": 0.47, "isotope": "73Ge", "quadrupole_coupling_size_MHz": 37.5, "highest_NQR_line_MHz": 6.14}}}, "structure": {"cell": {"a": 6.708, "c": 12.01}, "sites": [["Nb", "4c", 0, 0, 0], ["Nb", "16l", 0.1638, 0.6638, 0.1518], ["Ga", "4a", 0, 0, 0.25], ["Ge", "8h", 0.366, 0.866, 0]], "relaxed_in": "r²SCAN", "starting_structure": "a calculated one from the Alexandria database"}, "ground_state": {"method": "r²SCAN", "program": "dft", "energy_above_hull_meV_per_atom": 0, "magnetic_order": "none"}, "notes_on_the_results": {"notes": ["By Löwdin's projections, Ga's p orbital along the axis of Vzz holds 0.86 electrons, and the two across it 0.86 each on average. These counts move charge from anions to cations, so they compare only between sites with like neighbours, and to about 0.03 electron. In our tests an imbalance of under 0.2 electron followed the gradient poorly.", "At Nb1, Nb2 and Ge, a coarser mesh of k-points may change the gradient by up to a quarter, or by 0.04 × 10²¹ V/m² where it is small."]}, "run_times": {"this_property": ["r²SCAN single point with electric field gradients (16 atoms, 800 k-points): 16 s on 16 vCPUs (Intel Xeon).", "r²SCAN single point with electric field gradients (16 atoms, 392 k-points): 36 s on 4 vCPUs (Intel Xeon).", "r²SCAN single point (16 atoms, 392 k-points): 60 s on 4 vCPUs (Intel Xeon).", "Together these used 11 vCPU-minutes."]}}